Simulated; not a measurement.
{"formula": "CoSnAs", "space_group": "Pmn2_1", "property": "altermagnetism and spin splitting", "method": {"name": "r²SCAN", "program": "The DFT code and BoltzTraP2 26.3.1", "known_error": "Its classing of a given order agreed with a second analysis for all 137 antiferromagnets in our tests, and r²SCAN overstated the largest splitting by 40% in the one metal that we set against photoemission (Yang et al., arXiv:2405.12575)."}, "notes": ["The remaining notes are on the crystal's structure and ground state.", "r²SCAN puts the magnetic metals Cr, Fe and Co too low in energy beside many of their compounds, so one that has been made can seem unstable, most of all where that element is among its competing phases. r²SCAN puts grey tin, the reference for Sn, about 0.1 eV per atom too far below white tin, the metal (against the real difference in Mehl et al., arXiv:2010.07168). So a metal's formation energy can be about 0.1 eV too high for each Sn atom, as our fit to measured intermetallics also finds, with a wide scatter. That changes its energy above the hull only where elemental Sn is a competing phase.", "r²SCAN can give a metal moments that are too large, or that the real one lacks, and can choose the wrong order."], "caution": "Some of these results are doubtful; see the notes after them.", "values": {"is_altermagnet": true, "largest_spin_moment_within_a_sphere_μB": 0.68, "wave_type": "d", "mean_splitting_in_the_top_1_eV_of_filled_states_eV": 0.038, "mean_splitting_in_the_bottom_1_eV_of_empty_states_eV": 0.044, "largest_splitting_in_those_filled_states_eV": 0.281, "largest_spin_polarisation_of_a_current_percent": null, "is_clearly_below_other_sorts_of_order": false, "best_other_order_less_best_altermagnet_meV_per_magnetic_atom": null}, "structure": {"cell": {"a": 3.104, "b": 5.466, "c": 6.273}, "sites": [["Co", "2a", 0, 0.2093, 0], ["Sn", "2a", 0, 0.4378, 0.3634], ["As", "2a", 0, 0.056, 0.649]], "relaxed_in": "r²SCAN", "starting_structure": "a calculated one from the Alexandria database"}, "ground_state": {"method": "r²SCAN", "program": "dft", "energy_above_hull_meV_per_atom": 86, "magnetic_order": "antiferromagnetic", "kind_of_order_is_decided_in_this_method": false}, "notes_on_the_results": {"notes": ["In the calculated order, spins are parallel out to 3.10 Å, and opposed in all of the Co–Co pairs at 4.18 Å and in all at 4.73 Å. The real crystal's pattern can be another.", "It is an altermagnet, of d-wave type. No translation or inversion takes one spin's atoms to the other's, but a twofold screw rotation does. So the two spins' bands are split, with a sign that changes across two surfaces through Γ. Of the orders that were searched, the best that isn't an altermagnet came out no higher than it. That compares the best order of each sort on the structure and k-points of the search's rougher runs, and so leaves out what each gains by relaxing. An order that alternates from cell to cell is no altermagnet. For each of the 7 distinct ways to double the cell, the one that is most like this order was also run, with no atom moved from this order's own relaxed structure. The lowest of those, which alternates across the (011) planes, lies within 4 meV per Co of it, which is too close to rank.", "The splittings leave out spin–orbit coupling, and are between each band and the same band of the other spin at its k-point. A mean splitting is over a mesh of 1,009 k-points that is skewed to keep off the planes where symmetry allows no splitting. The largest splitting found in the top 1 eV of the filled states is 0.28 eV, between −0.92 and −0.64 eV from the Fermi level, at a point near k = (0.41, 0.18, 0.25). Bands are paired in order of energy, which understates a splitting where they cross. By BoltzTraP2, at 300 K and with one relaxation time for both spins, a current is polarised by 3% at most, which is less than the k-mesh resolves. Here k is in the reciprocal axes of the conventional cell.", "The remaining notes are on the crystal's structure and ground state.", "Another structure of this formula, one from Alexandria in space group P2_1/c, lies 20 meV per atom below the crystal.", "The magnetic order is undecided, since the lowest states are too close to rank with confidence."]}, "run_times": {"this_property": ["r²SCAN single point with band energies (6 atoms, 840 k-points, bands at 504 k-points, spin-polarised): 57 s on 16 vCPUs (Intel Xeon).", "BoltzTraP2, band interpolation and Boltzmann transport for one spin (6 atoms, 3 bands, 512 irreducible k-points): 3 s on 16 vCPUs (AMD EPYC).", "r²SCAN single point, 2 runs (spin-polarised): 88 s (12 atoms, 192 k-points) and 91 s (6 atoms, 384 k-points) on 4 vCPUs (Intel Xeon).", "r²SCAN single point, 10 runs (12 atoms, 192 k-points, spin-polarised): 23 to 57 s each on 16 vCPUs (Intel Xeon), summing to 5.6 min.", "Together these used 2.0 vCPU-hours."]}}